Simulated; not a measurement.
{"formula": "YMnF5", "space_group": "C2/c", "property": "Bader charges", "method": {"name": "r²SCAN+U (U = 1.7 eV on Mn), with Bader's analysis of the density", "program": "our DFT code", "known_error": "In our tests on over 100 crystals, our DFT code's and VASP's mean charges of an element differed by 0.01 e in the median, and by about 0.3 e at most, in perchlorates, where our DFT code's match a calculation with all the electrons."}, "notes": ["A Bader charge is not an oxidation state: in a salt it's usually smaller, and in an alloy it also counts how the atoms share the space.", "Our own script averages the atoms' charges, and gives any maximum of the density on a bond between two like atoms of a non-metal or metalloid to those atoms.", "The remaining notes are on the crystal's structure and ground state.", "In our tests on five chlorides and bromides, the gap in r²SCAN with a U was up to 1.5 eV too narrow. We have tested no fluoride, whose gap may be several eV too narrow.", "r²SCAN+U can choose the wrong magnetic order, or give one to a crystal that really has none."], "structure": {"cell": {"a": 9.132, "b": 6.852, "c": 7.591, "beta": 113.96}, "sites": [["Y", "4e", 0, 0.4493, 0.25], ["Mn", "4a", 0, 0, 0], ["F", "4e", 0, 0.1238, 0.25], ["F", "8f", 0.009, 0.3187, 0.963], ["F", "8f", 0.245, 0.0287, 0.6288]], "relaxed_in": "r²SCAN+U (U = 1.7 eV on Mn)", "starting_structure": "a calculated one from the Alexandria database"}, "values": {"mean_charges_e": {"Y": 2.41, "Mn": 1.67, "F": -0.82}, "mean_basin_volumes_Å3": {"Y": 12.3, "Mn": 10.4, "F": 16.7}}, "ground_state": {"method": "r²SCAN+U", "program": "our DFT code", "energy_above_hull_meV_per_atom": 70, "magnetic_order": "antiferromagnetic"}, "run_times": {"this_property": ["Our DFT code, r²SCAN+U single point with Bader charges (14 atoms, 192 k-points, spin-polarised): 39 s on 16 vCPUs (AMD EPYC)."]}}